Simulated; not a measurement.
{"formula": "C14H28CoN2O12", "space_group": "P-1", "property": "surface energy and band edges", "of": {"face": "(1 0 0)", "terminations": ["O, with H at 0.11 Å, H at 0.20 Å, CH2O2 at 0.35 Å, H at 0.48 Å, HO at 0.60 Å, C at 0.86 Å, H at 0.97 Å, H at 1.08 Å, C at 1.19 Å, HO at 1.44 Å, H at 1.57 Å, CH2O2 at 1.69 Å, H at 1.85 Å, H at 1.94 Å, O at 2.05 Å, H at 2.30 Å, O at 2.43 Å, 2 H at 2.68 Å, O at 3.27 Å, H at 3.38 Å, H at 3.53 Å, CH at 3.67 Å and C at 3.78 Å beneath it as cut", "H, with O at 0.13 Å and 2 H at 0.38 Å beneath it as cut"]}, "method": {"name": "r²SCAN+U+rVV10 (U = 2.3 eV on Co) on a slab", "program": "dft"}, "notes": ["The cut breaks 1.4 H–O (0.99 Å) bonds per nm², besides 4.1 H···O (1.59 to 1.81 Å) hydrogen bonds, for the two new faces together.", "The slab's two sides differ, so its energy and stress are their means, and any pair of numbers is in the order of the terminations.", "With a U, the d or f electrons at a face may have several states, and no other was sought.", "The slab is bare and stoichiometric. A learned potential (PET-OMat) chose its cut.", "The remaining notes are on the crystal's structure and ground state.", "In our tests on oxides, the gap in r²SCAN with a U missed measured ones by 0.5 eV on average, and was about as often too wide as too narrow.", "r²SCAN+U+rVV10 can choose the wrong magnetic order, or give one to a crystal that really has none."], "caution": "Some of these results are doubtful; see the notes after them.", "structure": {"cell": {"a": 6.863, "b": 7.685, "c": 9.737, "alpha": 79.44, "beta": 87.6, "gamma": 71.03}, "sites": [["N", "2i", 0.0417, 0.8069, 0.1898], ["H", "2i", 0.0631, -0.0206, 0.6969], ["H", "2i", 0.094, 0.1806, 0.4775], ["H", "2i", 0.114, 0.3525, 0.3026], ["H", "2i", 0.1375, 0.5759, 0.0937], ["H", "2i", 0.2422, 0.1934, 0.0178], ["H", "2i", 0.2464, 0.0865, 0.1718], ["H", "2i", 0.303, 0.7646, 0.868], ["H", "2i", 0.3974, 0.8112, 0.9999], ["H", "2i", 0.3595, 0.4049, 0.5873], ["H", "2i", 0.3726, 0.3854, 0.8407], ["H", "2i", 0.4158, 0.902, 0.4046], ["H", "2i", 0.3906, 0.6228, 0.3652], ["H", "2i", 0.4373, 0.176, 0.8134], ["H", "2i", 0.5082, 0.0548, 0.334], ["Co", "1a", 0, 0, 0], ["C", "2i", 0.0097, 0.5637, 0.4353], ["C", "2i", 0.0209, 0.1292, 0.6916], ["C", "2i", 0.0385, 0.2441, 0.5682], ["C", "2i", 0.0755, 0.4982, 0.3107], ["C", "2i", 0.0892, 0.6231, 0.1919], ["C", "2i", 0.3991, 0.6425, 0.6492], ["C", "2i", 0.4745, 0.4765, 0.5756], ["O", "2i", 0.1539, 0.1554, 0.0919], ["O", "2i", 0.2832, 0.8582, 0.9307], ["O", "2i", 0.3423, 0.6085, 0.7739], ["O", "2i", 0.3978, 0.8016, 0.5868], ["O", "2i", 0.3986, 0.2528, 0.8865], ["O", "2i", 0.4331, 0.9729, 0.3128]], "relaxed_in": "r²SCAN+U+rVV10 (U = 2.3 eV on Co)", "starting_structure": "a measured one from the Crystallography Open Database", "slab": {"atoms": 171, "thickness_A": 19.5, "surface_cell": {"a": 7.68, "b": 9.74, "gamma": 79.4}}}, "values": {"mean_surface_energy_J_per_m2": null, "ionisation_energy_eV": null, "electron_affinity_eV": null}, "ground_state": {"method": "r²SCAN+U+rVV10", "program": "dft", "energy_above_hull_meV_per_atom": 94, "magnetic_order": "ferromagnetic", "kind_of_order_is_decided_in_this_method": false}, "notes_on_the_results": {"notes": ["As cut, the slab has an electric field inside, from a polar cut or from charge that passes between its sides, and it wasn't relaxed. Another termination of this face needn't have one. Such a field tilts a slab's levels, and makes its energy depend on its thickness. So its figures are unreliable, and none is given as a value.", "The remaining notes are on the crystal's structure and ground state.", "Its volume ends 7% smaller than in the measured structure from which it began. The calculation leaves out thermal and zero-point expansion.", "The lowest calculated mixture of competing phases rests on the fitted energy of Co, with which that metal's compounds are usually off by 0.1 eV for each of its atoms, and seldom by over 0.3. Alloys and other metal-rich compounds of Co are left out in r²SCAN+U+rVV10, and one of them might lower the mixture.", "The magnetic order is undecided, since the lowest states are too close to rank with confidence."], "on_the_method": {"known_error": "None applies, since it gives no value."}}, "run_times": {"this_property": ["The learned potential PET-OMat, first guess at the structure, which DFT may not use (57 atoms): 30 s on 4 vCPUs (Intel Xeon).", "The learned potential PET-OMat, screening and relaxations of candidate slabs, 6 runs: from 8 s (at most 96 atoms) to 17 min (at most 200 atoms, 12 faces) on 16 vCPUs, summing to 28 min.", "r²SCAN+U+rVV10 single point, 18 runs (spin-polarised): from 15 s (57 atoms, 24 k-points) to 16 min (171 atoms, 48 k-points, cell with vacuum) on 16 vCPUs, summing to 48 min.", "r²SCAN+U+rVV10 relaxation in a fixed cell, 9 runs (spin-polarised): from 55 s (57 atoms, 24 k-points, 8 steps) to 9.9 min (171 atoms, 6 k-points, cell with vacuum, 20 steps) on 16 vCPUs, summing to 30 min.", "r²SCAN+U+rVV10 single point with band energies, 4 runs (spin-polarised): from 13 s (57 atoms, 18 k-points, bands at 1 k-point) to 4.5 min (171 atoms, 6 k-points, bands at 17 k-points, cell with vacuum) on 16 vCPUs, summing to 11 min.", "HSE06 single point with band energies (57 atoms, 18 k-points, bands at 2 k-points, spin-polarised): 2.8 min on 16 vCPUs (Intel Xeon).", "HSE06 single point, 3 runs (114 atoms, 4 k-points, spin-polarised, cell with vacuum): 2.8 to 4.0 min each on 16 vCPUs (AMD EPYC), summing to 11 min.", "Together these used 35 vCPU-hours.", "These runs were for 5 cuts of its faces together."]}}